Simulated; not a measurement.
{"film": "amorphous InGaZnO₄ (cooled at 270 K/ps)", "defect": "one H in an oxygen vacancy", "series": "Single H atoms in oxygen vacancies in amorphous InGaZnO₄ (cooled at 270 K/ps), from site to site", "method": "Plane-wave PAW DFT in our DFT code, at the one k-point (¼, ¼, ¼) and at the film's own fixed lattice. r²SCAN found the structures, with the middle of a smooth cutoff at 330 eV in the searches and then at 540 eV. HSE06, DD-PBE0 and HISS are single points at those structures, at 510 eV. DD-PBE0 has 1/ε∞ = 0.279 of exact exchange, by the film's calculated ε∞, and HISS is a double range-separated hybrid. An even number of electrons was relaxed without spin, and then tested for a lower magnetic state in r²SCAN, but in the hybrids only at saddles with a narrow gap. \"HSE06, relaxed\" is no single point, but has each structure converged again in HSE06. At each charge DFT relaxed starting structures about the site, and for a full shell that stayed there a learned potential proposed more. The lowest form at the site was taken, which needn't be the lowest in the cell. Where hops were searched, it then settled, step by step, into any lower minimum that it reaches with its electrons kept, either over less than 0.2 eV or, if that minimum is no hop away, by a way no higher than its lowest hop. Values are for the settled form unless they say otherwise. Only forms with the H on metal were searched, and a hydroxyl beside trapped electrons may lie lower. Further electrons count as the defect's if a metal within 4.2 Å of the H has a good share of them, so their trap may be a new bond beside it. Some starts at −1 moved metals or an O by 1 to 3 Å to make room for one, and how fast such a form arises is unknown. The learned potential followed up only the first round of those starts, and only where that gave a new or lower form. A formation energy has the Fermi level at the conduction edge, counts O from ½O₂ and H from ½H₂ at rest, and has Kumagai and Oba's correction for a charge's images. A level (q/q′) is the Fermi level at which those charges tie. Levels are counted from the same method's conduction edge in the perfect cell, with its atoms at rest, so a negative one is in the gap and a positive one in the band. That edge is at Γ, from a 2×2×2 mesh. Electrons that spread over more than a quarter of the atoms are the band's, and give no value. Atoms' shares and charges, lengths and harmonic wavenumbers are r²SCAN's. A free energy adds the ideal gas and three modes for each atom that comes or goes, and no other change in the film's vibrations or edges. To see whether the glass itself had relaxed, each full shell's form was undone, with any missing O put back in the best of up to 25 holes. A form one hop away wasn't, and may include such a gain. It's the end of one of the lowest few hops, and others may end lower. In, Ga and Zn count as bonded to O within 2.65, 2.35 and 2.5 Å, and to H within 2.45, 2.2 and 2.25. A bond to O is broken or made if it passes that by 0.15 Å on both sides. Coordinates are in Å from the O, the vacant site, the H or the middle of two H.", "film's_making": "The film is modelled by 8 cubic, periodic and stoichiometric cells of 168 atoms, with no surface and no hydrogen of their own. A learned potential cooled each from a melt, at 270 K/ps from 1,900 to 700 K, at no pressure. r²SCAN relaxed the cells to zero pressure, though a cube keeps a shear stress of about 1 GPa, and aged them: it put a vacancy (neutral, and +2) or a proton at each O, or a hydride beside each metal atom, relaxed, undid that and relaxed again, and kept any form that was over 0.04 eV lower with no O–O or metal–metal bond. A wider search can still find lower ones. A sputtered or ALD film isn't made so, and its structure may differ.", "known_errors": "At 34 sites r²SCAN's search was repeated with twice the effort and another seed. Of their 60 forms, 49 kept their energy within 0.05 eV. Seven came out lower, by up to 0.4 eV (about 30% of r²SCAN's gap), and four higher, by up to 0.75. Forms in five compositions were relaxed again in cells eight times as large, in r²SCAN at the lower cutoff and with no new search. Some bare vacancies then gave their electrons to the band, and fell by 0.4 to 1.5 eV (30% of r²SCAN's gap or more), so the small cell can hold forms that a film wouldn't. They were all three neutral ones whose filled level lay within 0.3 eV of the conduction edge, three of 13 from there to 0.7, and seven of nine at +1 within 0.6, but none of 13 deeper forms. With electrons kept at the defect, 39 levels moved by 0.05 eV (root mean square; 4% of that gap), and 81 formation energies by 0.06, but 20 others, in which more than five atoms move over 0.5 Å, by 0.18 (15%). At the same structures, 16 r²SCAN levels differed in VASP by 0.04 eV, and 40 formation energies by 0.07 (root mean squares; 3 and 5% of the gap). From each method's conduction edge, 29 levels lay on average 0.57 eV higher in r²SCAN than in the RPA with G₀W₀'s edge, and 0.40 higher in HSE06 (19 and 14% of G₀W₀'s gap). DD-PBE0's and HISS's differed from the RPA's by 2 and 5% of it (root mean squares), though their gaps are 17% wider. Those tests were made before starts that rearrange the film were added at −1. With about twice the starts, that form's energy then stayed within 0.05 eV at 11 of 16 sites, fell at two, by up to 0.7 eV (about half of r²SCAN's gap), and rose at three, by up to 0.5. In cells eight times as large, 20 forms with two electrons trapped beside one H were relaxed again too. Five of the nine whose filled level lay over r²SCAN's conduction edge or within 0.3 eV of it gave them to the band, but none of 11 deeper ones. With their electrons kept, their levels moved by 0.05 eV (root mean square; 3% of r²SCAN's gap). ", "lab_check": "We found no measured thermodynamic level or formation energy of this defect in an amorphous film, so those and their trends with composition are unchecked. In crystalline ZnO, r²SCAN makes H on an O site a shallow donor, as is observed. Five of hydrogen's harmonic wavenumbers in crystalline ZnO and In₂O₃ were 5.3% from measured ones in r²SCAN (root mean square, with the stretches' anharmonicity taken out), which just misses our bar of 5%. This defect's two were 8% low and 5% high. HSE06's gap of amorphous InGaZnO₄ is 21% under measured ones, and DD-PBE0's and HISS's are 8 to 9% over.", "cell": {"atoms": "In24 Ga24 Zn24 O96", "side_Å": 13.06, "film's_density_g/cm³": 5.75}, "site": "cell 1, site 118 (In2GaZn), an O that was chosen at random, apart from its cell's others", "that_O_in_the_perfect_film": {"its_metals_(and_how_many_O_each_has)": "Ga at 1.83 Å (4 O), Zn at 2.02 Å (4 O), In at 2.14 Å (5 O), In at 2.21 Å (6 O)", "Bader_charge_e": -1.29, "electron's_potential_energy_over_the_mean_at_O_eV": -0.36, "atoms_within_3.5_Å_xyz": "O 0.00 0.00 0.00; Ga -1.00 0.44 -1.47; Zn 2.01 0.00 -0.06; In -0.68 0.97 1.78; In -0.24 -2.13 0.56; O -1.35 -1.05 2.09; O 1.94 -1.76 0.89; O 1.94 0.11 -2.02; O -0.96 2.68 0.47; O -2.71 0.64 -0.85; O -1.00 -0.89 -2.77; O 0.64 -2.69 -1.41; O 1.20 1.03 2.70; O -0.76 1.71 -2.80; O -2.10 -2.67 -0.39; O 3.00 1.61 0.47"}, "cell's_gap_eV": {"r²SCAN": 1.52, "HSE06": 2.63, "DD-PBE0": 3.61, "HISS": 3.57, "HSE06, relaxed": 2.67}, "calculated_static_permittivity_in_the_correction": 12.3, "charges": [{"charge": "+1", "starting_structures": "28", "hydrogen_is": "H on metal", "hydrogen": [{"nearest_O_Å": 2.644, "its_metals": "Ga at 1.63 Å (3 O), In at 2.29 Å (4 O), In at 2.34 Å (5 O)", "Bader_charge_e": -0.48}], "from_the_chosen_site_Å": 0.17, "film's_change": {"furthest_move": "Zn by 0.35 Å"}, "atoms_within_3.5_Å_xyz": "H 0.00 0.00 0.00; Ga -0.86 0.41 -1.32; In -0.61 0.99 1.97; In -0.12 -2.23 0.68; Zn 2.47 -0.12 0.03; O 1.93 0.12 -1.80; O -1.18 -1.04 2.14; O -2.58 0.60 -0.72; O -0.82 2.58 0.59; O 2.01 -1.71 1.01; O -0.89 -0.91 -2.63; O 0.75 -2.67 -1.25; O -0.64 1.69 -2.66; O 1.29 1.03 2.80; O -1.98 -2.70 -0.26", "H's_wavenumbers_cm⁻¹": [1572, 846, 709], "formation_energy_eV": {"r²SCAN": 3.78, "HSE06": 3.85, "DD-PBE0": 4.31, "HISS": 4.54, "HSE06, relaxed": 3.87}, "of_which_the_images'_correction_in_r²SCAN_eV": 0.12, "a_lower_form_one_hop_away": {"hop": "from H on metal to a hydroxyl", "barrier_in_r²SCAN_eV": 1.22, "formation_energy_eV": {"r²SCAN": 3.57, "HSE06": 3.51, "DD-PBE0": 3.98, "HISS": 4.26, "HSE06, relaxed": 3.54}}, "to_add_for_a_free_energy_eV": {"for its H, against 0.05 bar of H₂": {"100 °C": 0.31, "250 °C": 0.43}, "note": "Those two gases can't be in equilibrium together. In H₂, water sets a far lower potential for O, which wasn't calculated."}}, {"charge": "0", "starting_structures": "6, of which 2 gave electrons to the conduction band", "hydrogen_is": "H on metal", "hydrogen": [{"nearest_O_Å": 2.63, "its_metals": "Ga at 1.62 Å (3 O), Zn at 2.09 Å (3 O), In at 2.30 Å (5 O)", "Bader_charge_e": -0.46}], "trapped_electrons": {"of_the_highest_filled_level": "In with 3 O has 36% (and gains 0.55 e)"}, "from_the_chosen_site_Å": 0.15, "film's_change": {"furthest_move": "In by 2.80 Å", "move_over_0.5_Å": "1 In and 4 O", "bonds_broken": "2 In–O and 1 Ga–O", "bonds_made": "3 In–O and 1 Ga–O"}, "trapped_electrons'_Kohn–Sham_level_eV": {"r²SCAN": -0.47, "HSE06": -1.01, "DD-PBE0": -1.88, "HISS": -1.53, "HSE06, relaxed": -1.1}, "formation_energy_eV": {"r²SCAN": 5.34, "HSE06": 5.36, "DD-PBE0": 5.46, "HISS": 5.99, "HSE06, relaxed": 5.35}}, {"charge": "−1", "starting_structures": "72, of which 46 gave electrons to the conduction band, 7 trapped their charge elsewhere in the film and 1 went to another place or bonding", "hydrogen_is": "H on metal", "hydrogen": [{"nearest_O_Å": 2.617, "its_metals": "Ga at 1.59 Å (3 O), Zn at 2.13 Å (4 O), In at 2.21 Å (5 O)", "Bader_charge_e": -0.45}], "trapped_electrons": {"of_the_highest_filled_level": "In with 3 O has 27% (and gains 0.91 e), In with 5 O has 9% (and gains 0.26 e)", "closest_of_those_metals": "In–In at 2.83 Å, against 3.19 in the perfect film"}, "from_the_chosen_site_Å": 0.27, "film's_change": {"furthest_move": "In by 2.28 Å", "move_over_0.5_Å": "1 In and 6 O", "bonds_broken": "3 In–O", "bonds_made": "1 In–O, 1 Ga–O and 1 Zn–O"}, "atoms_within_3.5_Å_xyz": "H 0.00 0.00 0.00; Ga -0.76 0.50 -1.31; Zn 2.11 0.21 0.22; In -0.04 -2.11 0.67; O 1.94 0.28 -1.73; O -2.49 0.70 -0.71; O 1.63 0.69 2.05; O -0.86 -1.19 2.41; O 2.07 -1.73 0.97; O -0.83 -0.79 -2.65; O 0.79 -2.58 -1.30; O -0.64 3.09 -0.05; O -1.92 -2.53 -0.24; O -0.57 1.82 -2.62", "H's_wavenumbers_cm⁻¹": [1738, 815, 705], "trapped_electrons'_Kohn–Sham_level_eV": {"r²SCAN": -0.85, "HSE06": -1.53, "DD-PBE0": -2.42, "HISS": -2.09, "HSE06, relaxed": -1.67}, "formation_energy_eV": {"r²SCAN": 5.01, "HSE06": 4.73, "DD-PBE0": 4.41, "HISS": 4.99, "HSE06, relaxed": 4.68}, "of_which_the_images'_correction_in_r²SCAN_eV": 0.08, "to_add_for_a_free_energy_eV": {"note": "Those two gases can't be in equilibrium together. In H₂, water sets a far lower potential for O, which wasn't calculated."}}], "level_(+1/−1)_from_the_conduction_edge_eV": {"r²SCAN": 0.62, "HSE06": 0.44, "DD-PBE0": 0.05, "HISS": 0.22, "HSE06, relaxed": 0.4}, "that_level_with_the_lower_forms_one_hop_away_eV": {"r²SCAN": 0.72, "HSE06": 0.61, "DD-PBE0": 0.22, "HISS": 0.36, "HSE06, relaxed": 0.57}, "stable_charge_at_the_conduction_edge,_before_any_hop": {"r²SCAN": "+1", "HSE06": "+1", "DD-PBE0": "+1", "HISS": "+1", "HSE06, relaxed": "+1"}, "those_methods_agree_on_it": true, "formation_energy_of_this_site's_vacancy_with_no_H,_before_any_settling_elsewhere,_by_charge_eV": {"+2": {"r²SCAN": 4.02, "HSE06": 4.37, "DD-PBE0": 5.28, "HISS": 5.6, "HSE06, relaxed": 4.4}, "0": {"r²SCAN": 4.2, "HSE06": 3.98, "DD-PBE0": 4.06, "HISS": 4.48, "HSE06, relaxed": 3.97}}, "energy_of_filling_it_from_H₂,_for_each_H,_with_electrons_at_the_conduction_edge_eV": {"from charge 0 to +1": {"r²SCAN": -0.43, "HSE06": -0.13, "DD-PBE0": 0.26, "HISS": 0.06, "HSE06, relaxed": -0.1}, "from charge +2 to +1": {"r²SCAN": -0.24, "HSE06": -0.52, "DD-PBE0": -0.97, "HISS": -1.06, "HSE06, relaxed": -0.53}}, "notes": ["At charge 0, in r²SCAN, the highest filled level lies over the conduction edge or within 0.6 eV of it, so in a larger cell the band may take its electrons.", "At charge −1, a start whose charge was trapped further off, and so doesn't count as this defect's, lay 0.2 eV lower in the search.", "At charge −1, the film doesn't go back once the defect is undone, but in r²SCAN stays 1.54 eV over where it began."], "note_on_the_runs": "A run of rough relaxations has up to four, with the time of all and the steps of the longest.", "run_times": ["rough r²SCAN relaxations of a search, in our DFT code, 14 runs (168 atoms): 43 to 354 s each on 8 vCPUs (AMD EPYC).", "relaxations with a learned potential, and not DFT, 2 runs (168 atoms): 7 to 8 s each on one shared H100.", "rough r²SCAN relaxations of a search, in our DFT code, 29 runs (168 atoms): 228 to 1,833 s each on 4 vCPUs (AMD EPYC, Intel Xeon).", "r²SCAN relaxation and single point, in our DFT code, 4 runs (168 atoms): 213 to 1,177 s each on 8 vCPUs (AMD EPYC, Intel Xeon).", "single points in HSE06, DD-PBE0, HISS, with the search for lower states, in our DFT code, 2 runs (168 atoms): 38 to 74 s each on one H200.", "HSE06 relaxation and single point, in our DFT code, 2 runs (168 atoms): 23 to 26 s each on one H200.", "r²SCAN force constants by finite differences, in our DFT code, 3 runs (168 atoms): 213 to 841 s each on 8 vCPUs (AMD EPYC, Intel Xeon).", "single points in HSE06, DD-PBE0, HISS, with the search for lower states, in our DFT code, 2 runs (168 atoms): 63 to 109 s each on one H100.", "HSE06 relaxation and single point, in our DFT code, 2 runs (168 atoms): 26 to 64 s each on one H100.", "the molecule O₂ in each method, in our DFT code (2 atoms): 69 s on one H200.", "the molecule H₂ in each method, in our DFT code (2 atoms): 52 s on one H200.", "r²SCAN relaxation and single point, in our DFT code (168 atoms): 14 s on one H100.", "single points in r²SCAN, HSE06, DD-PBE0, HISS, with the search for lower states, in our DFT code (168 atoms): 129 s on one H100.", "single points in HSE06, with the search for lower states, in our DFT code (168 atoms): 36 s on one H200."]}